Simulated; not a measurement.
{"formula": "NaNbO3", "space_group": "R3c", "property": "relaxed structure and formation energy", "method": {"name": "r²SCAN", "program": "dft", "known_error": "On oxides and halides in our tests, it missed measured formation enthalpies by 0.07 eV per atom and volumes by 1% on average. Its competing phases and elements may have used one too. Put on one zero, their energies agreed within 0.13 meV per atom in nine of ten, but about one magnetic run in fifty ended in another state."}, "notes": ["A learned potential took the relaxation's first steps, and DFT finished it. No distortion of lower symmetry was looked for, except any that an order of spins or orbitals brings, so the crystal may be unstable against one.", "The hull is built from a list of measured and predicted phases of these elements, in the same method. Most of those were relaxed by a learned potential and then loosely by DFT, which in a few left the potential's cell as it was.", "In our tests the cohesive energies of 22 transition metals missed by 0.4 eV per atom on average, and a compound carries its elements' errors in proportion.", "The formation energy is relative to bcc Na, bcc Nb and O₂ molecules.", "In a wide-gap oxide of Ti, V, Nb, Ta, Mo or W, the gap in r²SCAN is typically 0 to 15% below the measured edge of absorption, by our tests."], "structure": {"cell": {"a": 5.488, "c": 13.77}, "sites": [["Na", "6a", 0, 0, 0], ["Nb", "6a", 0, 0, 0.2396], ["O", "18b", 0.0988, 0.3366, 0.3066]], "relaxed_in": "r²SCAN", "before_relaxation": {"source": "a measured one from the Crystallography Open Database", "space_group": "R3c", "cell": {"a": 5.486, "c": 13.73}, "sites": [["Na", "6a", 0, 0, 0], ["Nb", "6a", 0, 0, 0.242], ["O", "18b", 0.1013, 0.3347, 0.3077]]}}, "values": {"formation_energy_eV_per_atom": -2.741, "energy_above_hull_meV_per_atom": 0, "cohesive_energy_eV_per_atom": 5.95, "band_gap_eV": 3.33, "gap_is_direct": true, "least_direct_gap_eV": 3.33, "density_g_per_cm3": 4.55, "volume_Å3_per_atom": 11.97, "magnetic_order": "none", "dimensions_of_bonding": 3, "is_polar": true, "nearest_neighbours_Å": {"Nb–O": 1.89, "Na–O": 2.39}, "neighbours": {"Na": "12 O (6 at 2.39 to 2.51 and 6 at 3.13 to 3.15 Å) [distorted NaO₁₂ cuboctahedron]", "Nb": "6 O (3 at 1.89 and 3 at 2.12 Å) [NbO₆ octahedron, uneven bonds, angles 83 to 98°]", "O": "2 Nb at 1.89 and 2.12 Å (155° apart) and 4 Na (2 at 2.39 to 2.51 and 2 at 3.13 to 3.15 Å)"}, "shortest_distances_of_other_pairs_Å": {"Na–Nb": 3.3, "Na–Na": 3.91, "Nb–Nb": 3.91}, "lowest_mixture_of_other_formulas": [{"formula": "Na2Nb4O11", "space_group": "Cc", "share_of_atoms": 0.68, "formation_energy_eV_per_atom": -2.81, "structure_is_from": "the Materials Project"}, {"formula": "Na3NbO4", "space_group": "C2/m", "share_of_atoms": 0.32, "formation_energy_eV_per_atom": -2.438, "structure_is_from": "the Materials Project"}], "energy_above_that_mixture_meV_per_atom": -51}, "measured": ["Measured at 84 K: a = 5.486 Å and c = 13.730 Å (Zeitschrift für Kristallographie 143, 444, 1976; COD 9013407). The relaxed volume is 0.4% larger. In the measured cell, the relaxed fractional coordinates put every atom within 0.03 Å of its measured place.", "Measured on NaNbO3 (Pbcm): band gap 3.4 eV (approximate typical value).", "Measured on NaNbO3 (perovskite, Pbcm): band gap 3.3 eV.", "Measured on NaNbO3 (orthorhombic, Pbcm): density 4.55 g/cm³.", "Measured on NaNbO3 (orthorhombic, Pbcm): formation enthalpy -1287 kJ/mol (298 K).", "Measured on NaNbO3 (Pbcm): formation enthalpy -1315.9 kJ/mol (298 K).", "Measured on NaNbO3 (Pbcm): optical gap 3.5 eV (at an unstated temperature, by electron energy-loss spectroscopy, on a polycrystal).", "Measured on NaNbO3 (Pbcm): smallest direct gap 4.45 eV (295 K, spectroscopic ellipsometry).", "Measured: volume 11.93 Å³/atom (84 K, diffraction)."], "notes_on_the_results": {"notes": ["Through its 12 O, Na shares faces with 6 Na and 8 Nb, and corners with 12 Na. Through its 6 O, Nb shares faces with 8 Na, and corners with 6 Nb (Nb–O–Nb 155°).", "Another structure of this formula, one from the Materials Project in space group Pmc2_1, lies 1 meV per atom above the crystal, which counts as a tie, and has nearly the same volume.", "The relaxed crystal is itself among the listed phases, one from the Materials Project, and the Materials Project or the COD lists a sample in its space group.", "No moments survive from a start with parallel spins.", "The band gap is direct, at Γ."]}, "run_times": {"relaxation_and_ground_state": ["r²SCAN single point, 2 runs (10 atoms): 8 s (108 k-points, spin-polarised) and 9 s (7×7×7 k-mesh) on 4 vCPUs.", "r²SCAN relaxation (10 atoms, 108 k-points, 6 steps): 13 s on 4 vCPUs (AMD EPYC).", "r²SCAN single point with band energies, 4 runs (10 atoms, 108 k-points): from 6 s (bands at 9 k-points) to 7 s (bands at 19 k-points) on 4 vCPUs (AMD EPYC), summing to 26 s.", "Together these used 3.7 vCPU-minutes."]}}